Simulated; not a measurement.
{"formula": "La10Sb3Te3", "space_group": "P-62m", "property": "orbital make-up of the electronic states", "method": {"name": "r²SCAN+rVV10, with Löwdin's projections of the states", "program": "our DFT code", "known_error": "In our tests on 61 crystals, our DFT code and VASP agreed within 0.05 eV on a centre and 1 point on a share nine times in ten, but another choice of orbitals often changes a share by 10 to 60% of itself, and typically moves a centre by 0.1 eV, or by 0.3 for an early metal's d and 0.7 for a metal's p."}, "notes": ["Our DFT code projects the states on free atoms' orbitals, made orthogonal by Löwdin's method, and our own script averages over energy, so counts and shares are approximate.", "A shell's centre is the mean energy of the middle 80% of its filled states, over all its element's atoms, and its marks are the means around their 10% and 90% points. Its count includes its share of the bonds, so a formally empty shell has one too.", "Energies are from the Fermi level, and states are counted down to −12 eV, or −17 for La 5d, Sb 5s, Sb 5p, Te 5s and Te 5p. A shell may have gaps between its marks, so its centre is a mean and needn't be a level. Weight in a distant band can pull a mark far out, and the centre too.", "Densities of states are of both spins, and are converged to about 5%, except beside narrow peaks and in dips. Those at the Fermi level are averaged over about 0.1 eV, so beside a steep edge they take in its tail.", "The rest of the states lies in shells that aren't named, such as most elements' outer s, or in no orbital, as between the atoms. Most metals' empty p shells aren't projected on, so their neighbours' counts and shares take in part of that weight.", "The d shell of La is wide enough to take in part of the neighbours' states, so its weight in the filled states and at the Fermi level can be too high.", "The f shell of La is empty in the free atom, so its count is mixed in from other states, and its weight in the filled states and at the Fermi level depends much on the projection.", "These states are calculated without spin–orbit coupling, which would split Sb 5p and Te 5p."], "structure": {"cell": {"a": 9.535, "c": 6.56}, "sites": [["La", "3f", 0.257, 0, 0], ["La", "3g", 0.7426, 0, 0.5], ["La", "4h", "1/3", "2/3", 0.2478], ["Sb", "3f", 0.6167, 0, 0], ["Te", "3g", 0.3827, 0, 0.5]], "relaxed_in": "r²SCAN+rVV10", "starting_structure": "a calculated one from the Alexandria database"}, "values": {"filled_shells": {"La 5d": {"electrons_per_atom": 2.3, "centre_eV": -1.68, "lower_mark_eV": -5.9, "upper_mark_eV": -0.2}, "La 4f": {"electrons_per_atom": 0.1, "centre_eV": -1.66, "lower_mark_eV": -4.2, "upper_mark_eV": -0.1}, "Sb 5s": {"electrons_per_atom": 1.5, "centre_eV": -9.34, "lower_mark_eV": -9.5, "upper_mark_eV": -8.9}, "Sb 5p": {"electrons_per_atom": 3.6, "centre_eV": -2.54, "lower_mark_eV": -3.8, "upper_mark_eV": -1.9}, "Te 5s": {"electrons_per_atom": 1.6, "centre_eV": -12.09, "lower_mark_eV": -12.3, "upper_mark_eV": -11.9}, "Te 5p": {"electrons_per_atom": 4.2, "centre_eV": -3.99, "lower_mark_eV": -4.5, "upper_mark_eV": -2.7}}, "states_at_the_fermi_level_per_eV_per_atom": 0.7, "mean_states_per_eV_per_atom_in_ranges_from_the_fermi_level": {"−1.5 to 0 eV": 0.62, "−0.3 to 0 eV": 1.07, "0 to 0.3 eV": 0.51, "0 to 1.5 eV": 1.17}, "shares_at_the_fermi_level_percent": {"La 5d": 81, "La 4f": 8, "Sb 5p": 2, "Te 5p": 2, "the rest": 7}, "states_at_the_fermi_level_per_eV_per_atom_of_its_element": {"La 5d": 0.9, "La 4f": 0.091, "Sb 5s": 0.005, "Sb 5p": 0.08, "Te 5s": 0.005, "Te 5p": 0.059}}, "ground_state": {"method": "r²SCAN+rVV10", "program": "our DFT code", "energy_above_hull_meV_per_atom": 31, "magnetic_order": "none"}, "notes_on_the_results": {"notes": ["Within 1.5 eV of the Fermi level the density of states, per eV and atom and averaged over about 0.1 eV, is highest (3.10) at the upper end of that range. Unaveraged, it is under 0.002, as in a gap or a very light band, from about −1.63 to −1.03 eV."]}, "run_times": {"this_property": ["Our DFT code, r²SCAN+rVV10 single point with density of states (16 atoms, 150 k-points, 640-point k-mesh for the density of states): 85 s on 16 vCPUs (AMD EPYC)."]}}